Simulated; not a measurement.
{"material": "amorphous Er₀.₇Al₀.₃O₀.₉₁N₀.₃₉ on monolayer WSe₂", "family": "amorphous insulators on monolayer channels", "design": {"channel": "WSe2", "host": "Er", "guest": "Al", "share": 0.3, "nitrogen": 0.3}, "what": "one periodic stack of amorphous Er₀.₇Al₀.₃O₀.₉₁N₀.₃₉ and monolayer WSe₂, with two interfaces", "formula": "Al17Er40W12H8N23O55Se24", "method": "A stack is periodic, with one perfect trigonal prismatic sheet of 12 formula units between the two faces of a film of the insulator. The film was melted and quenched alone by the learned potential PET-MAD, with every mass set to 25 u, and four hydrogens on each face, which extra anions balance (two H₂O in an oxide). Restraints kept it within 21 Å, the anions apart, and each hydrogen on an anion near its face. That potential, with D3's dispersion, laid the sheet on the film and set the stack's height. Then r²SCAN+rVV10 relaxed its atoms for up to about eight steps at Γ, and r²SCAN at one other k-point lined up the sheet and the film's middle by the potentials at their atoms. The insulator's edges are medians over 6 cells of the glass alone, which PET-MAD quenched and r²SCAN relaxed. They are from PBE0 with 1/ε∞ of exact exchange, in one snapshot of PET-MAD's zero-point and 300 K vibrations. The sheet is cut from the 2H crystal, as r²SCAN+rVV10 relaxes that. Its edges are the free sheet's in HSE06, each moved as spin–orbit coupling moves r²SCAN's. The code is our DFT code, but for the crystal, the spin–orbit shifts and the glass's ε∞, which are VASP's.", "check_against_measurements": {"summary": "This method failed its check, against 20 barriers for holes by photoemission on MoS₂ and WS₂ of one or more layers. A change of insulator was 1.31 eV off (root mean square), where 0.5 was allowed and predicting no change gives 1.28. The values were 1.0 eV off, and the worst, one each of TiO₂ and ZnO, 2.5 eV. Three changes of channel on silica were 0.95 eV off, against 0.57. Six conduction edges by internal photoemission were from 0.4 eV too low to 1.4 eV too high. These figures are from before hydrogen was tethered to the anions in the melt. The channel's gap, which the barrier for electrons subtracts, is unchecked, as are the density, the permittivity and the bonds.", "properties": {}}, "known_limit": "Where our DFT code holds a lanthanide's 4f shell in the core, it uses pslibrary's PAW files with an added f projector. That projector was set by agreement with VASP, so a repeat in VASP isn't wholly independent.", "caveats": ["The barriers rest on the dipoles of the film's faces, which the potential and the assumed amount of hydrogen set, and the standard errors leave that out. The potential feels no long-range field, and nothing keeps a film unpolarised. So a stack's barriers are for the film's middle, between faces whose own can differ by 2 eV. An insulator that is grown on a sheet may meet it quite differently, and its screening of the sheet's gap isn't included.", "A stack has a gap if r²SCAN gives it over 0.3 eV at its one k-point. The others are averaged in, and the mean is unsound if they are the majority.", "The learned potential treated Er as Y. DFT has Er with its 4f shell in the core, so the edges leave out any 4f levels.", "By our own rule, a cell is partly crystallised if its cations' strongest Bragg peak is over half a perfect crystal's. Glassy ones have 0.15 to 0.4 of it, and some lie between.", "The hybrid's gaps of these glasses can miss those of real films by about 2 eV either way. Silica's is 9.9 eV against a measured 8.9 (Afanas'ev and Stesmans, 2000).", "The quick quench leaves defects in some films, such as molecules of water, or silicon with under four anions."], "this_stack": {"electron_barrier_ev": 2.271, "hole_barrier_ev": 0.012, "r2scan_gap_at_one_k_point_ev": 0.971}, "mean_of_all_stacks": {"electron_barrier_ev": 2.279, "hole_barrier_ev": 0.004, "percent_with_a_gap": 87.5}, "partly_crystallised": false, "strongest_bragg_peak_of_the_cations": 0.295, "closest_pair_across_without_hydrogen": {"atoms": "Se–O", "angstrom": 2.91}, "hydrogens_on_no_anion": 0, "oxygens_with_two_or_more_hydrogens": 0, "quench_ps": 14.1, "structure_from_learned_potential": {"lattice_angstrom": [[11.424, 0.0, 0.0], [-5.712, 9.894, 0.0], [0.0, 0.0, 26.786]], "sites_fractional": [["W", 0.1904, 0.6977, 0.059], ["Se", 0.8557, 0.3652, 0.9973], ["Se", 0.8568, 0.367, 0.1187], ["W", 0.3542, 0.0305, 0.0589], ["Se", 0.0252, 0.699, 0.9982], ["Se", 0.0211, 0.6978, 0.1203], ["W", 0.1884, 0.1972, 0.0589], ["Se", 0.8545, 0.8632, 0.9963], ["Se", 0.8536, 0.8633, 0.1201], ["W", 0.3548, 0.5291, 0.0584], ["Se", 0.022, 0.1977, 0.996], ["Se", 0.0208, 0.1977, 0.1205], ["W", 0.5216, 0.8645, 0.0586], ["Se", 0.1896, 0.5313, 0.996], ["Se", 0.1897, 0.5309, 0.1212], ["W", 0.5203, 0.3623, 0.0588], ["Se", 0.1885, 0.0309, 0.9965], ["Se", 0.1876, 0.0305, 0.1213], ["W", 0.6875, 0.696, 0.0584], ["Se", 0.3543, 0.3621, 0.9965], ["Se", 0.3551, 0.3638, 0.1211], ["W", 0.8546, 0.0311, 0.0581], ["Se", 0.5213, 0.6976, 0.9967], ["Se", 0.5216, 0.6966, 0.1201], ["W", 0.6877, 0.197, 0.0583], ["Se", 0.3552, 0.8646, 0.9965], ["Se", 0.3554, 0.8643, 0.1207], ["W", 0.8546, 0.5321, 0.0583], ["Se", 0.5208, 0.1961, 0.9965], ["Se", 0.522, 0.1966, 0.1209], ["W", 0.0223, 0.8656, 0.0587], ["Se", 0.6859, 0.5284, 0.9965], ["Se", 0.6879, 0.5302, 0.1208], ["W", 0.0237, 0.3652, 0.0583], ["Se", 0.6878, 0.031, 0.9961], ["Se", 0.6881, 0.0303, 0.1201], ["O", 0.2731, 0.9392, 0.7397], ["N", 0.2852, 0.0192, 0.8544], ["O", 0.4467, 0.8017, 0.797], ["O", 0.7247, 0.736, 0.2981], ["O", 0.7033, 0.9599, 0.3107], ["Al", 0.9343, 0.9585, 0.4538], ["N", 0.7451, 0.465, 0.4951], ["O", 0.0459, 0.7479, 0.3286], ["O", 0.7201, 0.5727, 0.8163], ["O", 0.2908, 0.9385, 0.3939], ["Er", 0.4389, 0.2729, 0.3109], ["Al", 0.7781, 0.2263, 0.8178], ["Al", 0.8286, 0.9162, 0.2923], ["Er", 0.7198, 0.2237, 0.6324], ["Er", 0.2936, 0.2004, 0.8219], ["Er", 0.9157, 0.5024, 0.5585], ["O", 0.0147, 0.663, 0.6209], ["Al", 0.0988, 0.0987, 0.2767], ["N", 0.935, 0.0327, 0.2389], ["Er", 0.6884, 0.6645, 0.8834], ["O", 0.528, 0.4479, 0.2509], ["O", 0.4848, 0.2313, 0.794], ["Er", 0.4314, 0.0197, 0.8041], ["O", 0.264, 0.3477, 0.6132], ["N", 0.7758, 0.603, 0.7037], ["O", 0.5844, 0.2021, 0.3024], ["Er", 0.777, 0.6685, 0.5003], ["Al", 0.2345, 0.7446, 0.5261], ["Er", 0.1549, 0.4242, 0.4766], ["O", 0.4886, 0.3476, 0.677], ["Er", 0.3357, 0.7013, 0.2414], ["Er", 0.1783, 0.6152, 0.6378], ["Er", 0.2445, 0.9081, 0.3126], ["O", 0.5016, 0.1088, 0.6252], ["O", 0.9588, 0.4111, 0.4949], ["O", 0.5373, 0.6365, 0.6246], ["O", 0.0447, 0.4175, 0.5996], ["O", 0.0313, 0.2215, 0.5136], ["O", 0.8122, 0.2862, 0.4207], ["Er", 0.3127, 0.3643, 0.7033], ["Er", 0.8488, 0.7596, 0.7629], ["O", 0.1032, 0.3222, 0.6892], ["Er", 0.9745, 0.2606, 0.2463], ["Al", 0.6033, 0.3094, 0.5184], ["N", 0.161, 0.7438, 0.2383], ["O", 0.4699, 0.5583, 0.8858], ["Er", 0.3612, 0.5722, 0.8163], ["N", 0.4044, 0.5894, 0.3039], ["N", 0.1109, 0.0303, 0.4394], ["Er", 0.3612, 0.209, 0.6126], ["Al", 0.9096, 0.5793, 0.6748], ["O", 0.6457, 0.0579, 0.8147], ["O", 0.4091, 0.8681, 0.298], ["Er", 0.3536, 0.9292, 0.6624], ["N", 0.7652, 0.2315, 0.2251], ["O", 0.908, 0.9395, 0.5226], ["Er", 0.6158, 0.4234, 0.7544], ["O", 0.9832, 0.9995, 0.328], ["Er", 0.8178, 0.1664, 0.4972], ["N", 0.0497, 0.5737, 0.7053], ["O", 0.6897, 0.9169, 0.6511], ["Er", 0.5147, 0.7969, 0.3502], ["O", 0.8675, 0.7877, 0.4313], ["O", 0.5273, 0.6854, 0.4117], ["O", 0.5958, 0.6808, 0.5188], ["O", 0.7948, 0.4355, 0.6335], ["Al", 0.2264, 0.4502, 0.3177], ["Er", 0.5145, 0.7948, 0.4754], ["Er", 0.9837, 0.4376, 0.3632], ["O", 0.8196, 0.199, 0.6937], ["Er", 0.2992, 0.1797, 0.4778], ["N", 0.063, 0.7233, 0.5135], ["Al", 0.0351, 0.0974, 0.5501], ["O", 0.7106, 0.8761, 0.7497], ["N", 0.6474, 0.9634, 0.5303], ["Er", 0.4183, 0.497, 0.5512], ["O", 0.879, 0.0674, 0.4272], ["Al", 0.6306, 0.8943, 0.8051], ["Al", 0.0307, 0.6237, 0.2804], ["N", 0.8466, 0.3288, 0.8752], ["O", 0.2309, 0.1711, 0.7431], ["O", 0.2469, 0.3509, 0.8502], ["O", 0.7866, 0.3608, 0.7778], ["N", 0.128, 0.5227, 0.8115], ["N", 0.1511, 0.2762, 0.2912], ["N", 0.5544, 0.9549, 0.4099], ["O", 0.2079, 0.0033, 0.6524], ["O", 0.1216, 0.5213, 0.2924], ["O", 0.3346, 0.2534, 0.381], ["Er", 0.0731, 0.8483, 0.581], ["O", 0.2875, 0.6185, 0.5187], ["N", 0.9398, 0.5749, 0.407], ["Er", 0.4143, 0.4695, 0.4037], ["Er", 0.0854, 0.8076, 0.4311], ["Al", 0.8546, 0.4432, 0.4526], ["O", 0.3587, 0.8678, 0.4848], ["N", 0.5135, 0.364, 0.5634], ["Er", 0.5963, 0.0195, 0.2532], ["O", 0.6957, 0.8268, 0.8481], ["Al", 0.1664, 0.0087, 0.7167], ["Er", 0.1788, 0.7101, 0.7637], ["O", 0.8783, 0.6595, 0.8974], ["Er", 0.8225, 0.6269, 0.3528], ["Al", 0.7552, 0.3166, 0.2827], ["N", 0.4514, 0.5358, 0.7491], ["N", 0.2848, 0.8285, 0.5886], ["Er", 0.7481, 0.1042, 0.3776], ["Al", 0.5621, 0.5814, 0.2949], ["Er", 0.8638, 0.0366, 0.6962], ["O", 0.5827, 0.4888, 0.3455], ["Er", 0.9791, 0.3708, 0.7382], ["N", 0.8573, 0.4953, 0.297], ["Er", 0.5343, 0.7315, 0.6986], ["O", 0.9273, 0.2201, 0.7996], ["O", 0.2473, 0.0858, 0.2805], ["O", 0.8176, 0.7067, 0.5812], ["Al", 0.4318, 0.9988, 0.4356], ["Er", 0.0547, 0.3429, 0.8599], ["Al", 0.0889, 0.3, 0.6235], ["O", 0.99, 0.9388, 0.7194], ["N", 0.4821, 0.1477, 0.4821], ["O", 0.3474, 0.7429, 0.6907], ["O", 0.0067, 0.7209, 0.7911], ["Er", 0.7072, 0.8401, 0.5795], ["N", 0.3329, 0.3917, 0.4789], ["Er", 0.6509, 0.5253, 0.6305], ["O", 0.8596, 0.2534, 0.3149], ["Er", 0.8959, 0.5364, 0.8353], ["O", 0.1864, 0.0888, 0.5535], ["O", 0.9816, 0.1221, 0.6107], ["N", 0.1763, 0.4179, 0.3875], ["O", 0.5183, 0.8475, 0.2107], ["Er", 0.1111, 0.1733, 0.3811], ["Er", 0.4907, 0.0166, 0.5472], ["O", 0.7064, 0.2405, 0.5498], ["H", 0.494, 0.4444, 0.2177], ["H", 0.7406, 0.2562, 0.1919], ["H", 0.139, 0.7903, 0.2104], ["H", 0.9185, 0.0022, 0.2027], ["H", 0.9426, 0.6974, 0.9243], ["H", 0.3997, 0.4674, 0.8944], ["H", 0.7922, 0.3034, 0.9073], ["H", 0.2189, 0.9488, 0.8787]]}, "structure_after_r2scan": {"lattice_angstrom": [[11.424, 0.0, 0.0], [-5.712, 9.894, 0.0], [0.0, 0.0, 26.786]], "sites_fractional": [["W", 0.189, 0.7358, 0.0574], ["Se", 0.8547, 0.4031, 0.9949], ["Se", 0.8544, 0.4037, 0.1192], ["W", 0.3534, 0.0681, 0.0567], ["Se", 0.0234, 0.7368, 0.9957], ["Se", 0.021, 0.7361, 0.1193], ["W", 0.1869, 0.2347, 0.0572], ["Se", 0.8541, 0.9019, 0.9939], ["Se", 0.8522, 0.9007, 0.1182], ["W", 0.3547, 0.5682, 0.0563], ["Se", 0.0209, 0.2364, 0.9945], ["Se", 0.019, 0.2347, 0.1197], ["W", 0.5198, 0.9007, 0.0563], ["Se", 0.1871, 0.5685, 0.9945], ["Se", 0.1894, 0.5691, 0.1197], ["W", 0.5196, 0.4008, 0.057], ["Se", 0.1876, 0.0694, 0.9942], ["Se", 0.1874, 0.0683, 0.1197], ["W", 0.6856, 0.7345, 0.0561], ["Se", 0.3529, 0.4, 0.9944], ["Se", 0.354, 0.402, 0.1194], ["W", 0.8529, 0.0684, 0.0563], ["Se", 0.5196, 0.7348, 0.9933], ["Se", 0.5209, 0.7347, 0.1187], ["W", 0.6878, 0.2351, 0.0568], ["Se", 0.3533, 0.9018, 0.9941], ["Se", 0.3553, 0.9026, 0.1194], ["W", 0.8538, 0.5692, 0.0569], ["Se", 0.5206, 0.2347, 0.9944], ["Se", 0.5205, 0.2345, 0.1193], ["W", 0.0214, 0.9033, 0.0568], ["Se", 0.6855, 0.5672, 0.9948], ["Se", 0.6865, 0.5689, 0.1191], ["W", 0.0209, 0.4026, 0.0572], ["Se", 0.6867, 0.0686, 0.9938], ["Se", 0.6853, 0.0655, 0.1185], ["O", 0.2765, 0.9375, 0.7389], ["N", 0.2968, 0.0312, 0.8488], ["O", 0.4562, 0.7938, 0.7965], ["O", 0.7218, 0.7207, 0.3029], ["O", 0.6969, 0.9431, 0.3141], ["Al", 0.9379, 0.9454, 0.4613], ["N", 0.7461, 0.4465, 0.4971], ["O", 0.0366, 0.7348, 0.3303], ["O", 0.7168, 0.5665, 0.811], ["O", 0.2831, 0.9124, 0.3989], ["Er", 0.4325, 0.2597, 0.3146], ["Al", 0.7877, 0.2198, 0.8132], ["Al", 0.8254, 0.9015, 0.2974], ["Er", 0.7199, 0.2252, 0.6335], ["Er", 0.2999, 0.2058, 0.8133], ["Er", 0.9255, 0.5039, 0.5581], ["O", 0.0198, 0.6611, 0.6209], ["Al", 0.0963, 0.0861, 0.2827], ["N", 0.9336, 0.0191, 0.2445], ["Er", 0.6854, 0.6537, 0.8754], ["O", 0.5148, 0.4311, 0.2555], ["O", 0.4881, 0.2346, 0.7868], ["Er", 0.4412, 0.0303, 0.7986], ["O", 0.2678, 0.3362, 0.6107], ["N", 0.7726, 0.6049, 0.7008], ["O", 0.5746, 0.1885, 0.3012], ["Er", 0.761, 0.6402, 0.4998], ["Al", 0.2444, 0.731, 0.5276], ["Er", 0.1537, 0.4129, 0.4805], ["O", 0.4896, 0.3437, 0.6737], ["Er", 0.3334, 0.6984, 0.2482], ["Er", 0.1754, 0.6028, 0.6432], ["Er", 0.2377, 0.892, 0.3198], ["O", 0.5044, 0.0972, 0.6273], ["O", 0.9571, 0.3952, 0.4965], ["O", 0.5348, 0.6206, 0.6234], ["O", 0.0548, 0.4251, 0.5941], ["O", 0.0332, 0.2149, 0.521], ["O", 0.812, 0.2666, 0.4227], ["Er", 0.318, 0.3679, 0.6968], ["Er", 0.8479, 0.7585, 0.761], ["O", 0.1417, 0.3899, 0.681], ["Er", 0.9667, 0.2417, 0.2549], ["Al", 0.6031, 0.2925, 0.5203], ["N", 0.1546, 0.7248, 0.2412], ["O", 0.4718, 0.5637, 0.8805], ["Er", 0.3638, 0.5727, 0.8099], ["N", 0.4001, 0.5799, 0.3058], ["N", 0.1129, 0.0171, 0.4441], ["Er", 0.3654, 0.1997, 0.6125], ["Al", 0.9085, 0.5816, 0.6734], ["O", 0.6505, 0.0536, 0.8093], ["O", 0.4036, 0.8552, 0.3038], ["Er", 0.3555, 0.918, 0.6619], ["N", 0.7652, 0.2171, 0.2274], ["O", 0.915, 0.934, 0.53], ["Er", 0.6038, 0.4321, 0.7476], ["O", 0.977, 0.9937, 0.3345], ["Er", 0.8246, 0.1563, 0.5009], ["N", 0.0448, 0.5784, 0.7077], ["O", 0.6966, 0.8995, 0.6474], ["Er", 0.5123, 0.7843, 0.3539], ["O", 0.8694, 0.775, 0.4383], ["O", 0.5196, 0.6673, 0.413], ["O", 0.5908, 0.6636, 0.5184], ["O", 0.799, 0.4343, 0.6326], ["Al", 0.2229, 0.4378, 0.3207], ["Er", 0.5166, 0.7816, 0.4766], ["Er", 0.9774, 0.4168, 0.3663], ["O", 0.8457, 0.2015, 0.6855], ["Er", 0.3013, 0.1662, 0.4808], ["N", 0.0744, 0.7101, 0.5139], ["Al", 0.0435, 0.0919, 0.5563], ["O", 0.7134, 0.8694, 0.7451], ["N", 0.6527, 0.949, 0.5297], ["Er", 0.4156, 0.4828, 0.5506], ["O", 0.8815, 0.0542, 0.4347], ["Al", 0.638, 0.8894, 0.8014], ["Al", 0.0247, 0.6073, 0.284], ["N", 0.8572, 0.323, 0.8712], ["O", 0.231, 0.1732, 0.7356], ["O", 0.2547, 0.3503, 0.8459], ["O", 0.7939, 0.3517, 0.7735], ["N", 0.1366, 0.5206, 0.8057], ["N", 0.1508, 0.2644, 0.2945], ["N", 0.5556, 0.9424, 0.4108], ["O", 0.2118, 0.9915, 0.6502], ["O", 0.1126, 0.5021, 0.2956], ["O", 0.3303, 0.2389, 0.3838], ["Er", 0.0933, 0.8433, 0.5792], ["O", 0.2956, 0.605, 0.5181], ["N", 0.9373, 0.5571, 0.4085], ["Er", 0.4028, 0.4523, 0.4066], ["Er", 0.0775, 0.7868, 0.4353], ["Al", 0.8526, 0.424, 0.4542], ["O", 0.3714, 0.8553, 0.4883], ["N", 0.5144, 0.3525, 0.5631], ["Er", 0.5914, 0.0115, 0.2612], ["O", 0.7172, 0.8268, 0.8416], ["Al", 0.1694, 0.0052, 0.7132], ["Er", 0.1706, 0.71, 0.7655], ["O", 0.8422, 0.6046, 0.8984], ["Er", 0.8187, 0.6052, 0.3548], ["Al", 0.7487, 0.3017, 0.2848], ["N", 0.4586, 0.5261, 0.7465], ["N", 0.2905, 0.8207, 0.589], ["Er", 0.754, 0.0836, 0.3831], ["Al", 0.5567, 0.5672, 0.3001], ["Er", 0.8652, 0.0245, 0.6907], ["O", 0.5759, 0.4715, 0.3494], ["Er", 0.9859, 0.3736, 0.7342], ["N", 0.8521, 0.4781, 0.3005], ["Er", 0.541, 0.7239, 0.6942], ["O", 0.9389, 0.219, 0.7935], ["O", 0.2415, 0.0678, 0.2877], ["O", 0.8092, 0.681, 0.5769], ["Al", 0.4313, 0.9822, 0.4387], ["Er", 0.0633, 0.3433, 0.8517], ["Al", 0.0981, 0.3091, 0.6203], ["O", 0.9932, 0.9337, 0.7188], ["N", 0.4806, 0.1302, 0.4848], ["O", 0.3561, 0.7365, 0.6894], ["O", 0.9999, 0.7155, 0.7942], ["Er", 0.7093, 0.8225, 0.5764], ["N", 0.325, 0.372, 0.4802], ["Er", 0.6517, 0.5156, 0.626], ["O", 0.8479, 0.2328, 0.3187], ["Er", 0.8814, 0.5203, 0.8287], ["O", 0.1936, 0.0804, 0.5553], ["O", 0.0006, 0.1264, 0.6177], ["N", 0.1718, 0.4033, 0.3908], ["O", 0.4982, 0.8536, 0.2119], ["Er", 0.1113, 0.1591, 0.3876], ["Er", 0.5002, 0.004, 0.5493], ["O", 0.7046, 0.2205, 0.5529], ["H", 0.463, 0.4263, 0.2264], ["H", 0.7405, 0.2403, 0.1939], ["H", 0.1365, 0.7854, 0.2186], ["H", 0.9164, 0.9903, 0.2081], ["H", 0.9063, 0.6385, 0.9254], ["H", 0.3995, 0.47, 0.8847], ["H", 0.8022, 0.3039, 0.9029], ["H", 0.2319, 0.9653, 0.8746]]}, "definitions": "The barrier for holes is the channel's valence edge less the insulator's, and that for electrons is the insulator's conduction edge less the channel's. By our own rule, the glass's valence edge passes over one filled level for every 20 anions, which in oxides usually puts it 0.2 to 0.7 eV under the highest, and with nitrogen can put it further. Its conduction edge passes over up to as many empty levels that are spread over fewer than ten atoms.", "run_times": ["r²SCAN and HSE06 on the channel in our DFT code, 2 runs (3 to 12 atoms): 24 to 45 s each on 16 vCPUs (AMD EPYC, Intel Xeon).", "melt, quench and vibrations of the glass with PET-MAD, 6 runs (106 atoms): 1,478 to 2,058 s each on 4 vCPUs (AMD EPYC).", "r²SCAN relaxation of the glass in our DFT code, 6 runs (106 atoms): 102 to 420 s each on 16 vCPUs (AMD EPYC).", "levels of the glass in our DFT code, once with HSE06 and twice with dielectric-dependent PBE0, 6 runs (106 atoms): 199 to 638 s each on 16 vCPUs (AMD EPYC, Intel Xeon).", "melt and quench of the film with PET-MAD, 16 runs (143 atoms): 1,095 to 1,635 s each on 4 vCPUs (AMD EPYC, Intel Xeon).", "relaxation of the sheet on the film with PET-MAD and D3, 16 runs (179 atoms): 256 to 771 s each on 4 vCPUs (AMD EPYC, Intel Xeon).", "r²SCAN+rVV10 relaxation of the stack in our DFT code, 16 runs (179 atoms): 114 to 290 s each on 16 vCPUs (AMD EPYC, Intel Xeon)."]}